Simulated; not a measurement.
{"formula": "Sc6ReO12", "space_group": "R-3", "property": "Bader charges", "method": {"name": "r²SCAN, with Bader's analysis of the density", "program": "our DFT code", "known_error": "In our tests on over 100 crystals, our DFT code's and VASP's mean charges of an element differed by 0.01 e in the median, and by about 0.3 e at most, in perchlorates, where our DFT code's match a calculation with all the electrons."}, "notes": ["Sites are numbered by element in the order of the structure's list, and are given only where an element's atoms differ by 0.05 e or more.", "A Bader charge is not an oxidation state: in a salt it's usually smaller, and in an alloy it also counts how the atoms share the space.", "Our own script averages the atoms' charges, and gives any maximum of the density on a bond between two like atoms of a non-metal or metalloid to those atoms.", "The values leave out spin–orbit coupling.", "The remaining notes are on the crystal's structure and ground state.", "The magnetic orders were compared without spin–orbit coupling, which is strong on Re, and can change which is lowest.", "r²SCAN can choose the wrong magnetic order, or give one to a crystal that really has none."], "caution": "The crystal's structure or ground state is in some doubt; see the notes after the results.", "values": {"mean_charges_e": {"Sc": 2.11, "Re": 2.9, "O": -1.3}, "charges_of_unlike_sites_e": {"O1": -1.23, "O2": -1.36}, "mean_basin_volumes_Å3": {"Sc": 8.5, "Re": 9.4, "O": 12.9}}, "structure": {"cell": {"a": 9.25, "c": 8.698}, "sites": [["Sc", "18f", 0.0329, 0.2489, 0.6401], ["Re", "3a", 0, 0, 0], ["O", "18f", 0.0243, 0.1858, 0.8818], ["O", "18f", 0.0245, 0.217, 0.3945]], "relaxed_in": "r²SCAN", "starting_structure": "a calculated one from the Materials Project"}, "ground_state": {"method": "r²SCAN", "program": "our DFT code", "energy_above_hull_meV_per_atom": 14, "magnetic_order": "antiferromagnetic", "kind_of_order_is_decided_in_this_method": false}, "notes_on_the_results": {"notes": ["The remaining notes are on the crystal's structure and ground state.", "The magnetic order is undecided, since the lowest states are too close to rank with confidence.", "The gap depends on the order: in r²SCAN and on the same k-points, another state, with a net moment of 1.0 μB per formula unit, has a gap that is 0.15 eV narrower.", "Without a U, the gap in r²SCAN of a compound with moments on an open d shell can be several times too narrow."]}, "run_times": {"this_property": ["Our DFT code, r²SCAN single point with Bader charges (38 atoms, 80 k-points, spin-polarised): 26 s on 16 vCPUs (AMD EPYC)."]}}